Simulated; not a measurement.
{"formula": "Sc3CoZn", "space_group": "Fmmm", "property": "orbital make-up of the electronic states", "method": {"name": "r²SCAN, with Löwdin's projections of the states", "program": "our DFT code", "known_error": "In our tests on 61 crystals, our DFT code and VASP agreed within 0.05 eV on a centre and 1 point on a share nine times in ten, but another choice of orbitals often changes a share by 10 to 60% of itself, and typically moves a centre by 0.1 eV, or by 0.3 for an early metal's d and 0.7 for a metal's p."}, "notes": ["Our DFT code projects the states on free atoms' orbitals, made orthogonal by Löwdin's method, and our own script averages over energy, so counts and shares are approximate.", "A shell's centre is the mean energy of the middle 80% of its filled states, over all its element's atoms, and its marks are the means around their 10% and 90% points. Its count includes its share of the bonds, so a formally empty shell has one too.", "In our tests against measurement (in arXiv:1505.05245 and arXiv:2007.11150), r²SCAN put the d states of Zn and Cd 1.6 to 3.2 eV too high.", "Energies are from the Fermi level, and states are counted down to −12 eV, or −17 for Sc 3d and Zn 3d. A shell may have gaps between its marks, so its centre is a mean and needn't be a level. Weight in a distant band can pull a mark far out, and the centre too.", "Densities of states are of both spins, and are converged to about 5%, except beside narrow peaks and in dips. Those at the Fermi level are averaged over about 0.1 eV, so beside a steep edge they take in its tail.", "The rest of the states lies in shells that aren't named, such as most elements' outer s, or in no orbital, as between the atoms. Most metals' empty p shells aren't projected on, so their neighbours' counts and shares take in part of that weight.", "The d shell of Sc is wide enough to take in part of the neighbours' states, so its weight in the filled states and at the Fermi level can be too high.", "The remaining notes are on the crystal's structure and ground state.", "r²SCAN puts the magnetic metals Cr, Fe and Co too low in energy beside many of their compounds, so one that has been made can seem unstable, most of all where that element is among its competing phases."], "caution": "The crystal's structure or ground state is in some doubt; see the notes after the results.", "values": {"filled_shells": {"Sc 3d": {"electrons_per_atom": 2.0, "centre_eV": -1.56, "lower_mark_eV": -3.5, "upper_mark_eV": -0.3}, "Co 3d": {"electrons_per_atom": 8.0, "centre_eV": -1.88, "lower_mark_eV": -2.6, "upper_mark_eV": -1.1}, "Zn 3d": {"electrons_per_atom": 9.9, "centre_eV": -7.29, "lower_mark_eV": -7.7, "upper_mark_eV": -7.0}}, "states_at_the_fermi_level_per_eV_per_atom": 0.56, "mean_states_per_eV_per_atom_in_ranges_from_the_fermi_level": {"−1.5 to 0 eV": 0.88, "−0.3 to 0 eV": 0.52, "0 to 0.3 eV": 0.73, "0 to 1.5 eV": 1.12}, "shares_at_the_fermi_level_percent": {"Sc 3d": 71, "Co 3d": 8, "the rest": 20}, "states_at_the_fermi_level_per_eV_per_atom_of_its_element": {"Sc 3d": 0.66, "Co 3d": 0.24, "Zn 3d": 0.011}}, "structure": {"cell": {"a": 5.789, "b": 8.571, "c": 14.935}, "sites": [["Sc", "8i", 0, 0, 0.1989], ["Sc", "16m", 0, 0.1897, 0.394], ["Co", "8f", 0.25, 0.25, 0.25], ["Zn", "8g", 0.2018, 0, 0]], "relaxed_in": "r²SCAN", "starting_structure": "a calculated one from the Alexandria database"}, "ground_state": {"method": "r²SCAN", "program": "our DFT code", "energy_above_hull_meV_per_atom": 66, "magnetic_order": "antiferromagnetic"}, "notes_on_the_results": {"notes": ["Within 1.5 eV of the Fermi level the density of states, per eV and atom and averaged over about 0.1 eV, is highest (1.56) at +1.10 eV. Within 1.5 eV of the Fermi level it is lowest (0.48) at −0.15 eV.", "The remaining notes are on the crystal's structure and ground state.", "DFT often gives a metal weak moments that the real one lacks, so this one's may not be real."]}, "run_times": {"this_property": ["Our DFT code, r²SCAN single point with density of states, 2 runs (20 atoms, 196 k-points, 1,152-point k-mesh for the density of states, spin-polarised): 3.9 to 4.0 min each on 16 vCPUs (AMD EPYC)."]}}